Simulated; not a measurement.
{"formula": "Ca4RuO6", "space_group": "R-3c", "property": "vacancy", "of": {"defect": "Ca vacancy", "site": ["Ca", "6a", 0, 0, 0.25], "charge": 0}, "method": {"name": "r²SCAN supercell, relaxed in a fixed cell", "program": "dft", "known_error": "In 25 pure metals the vacancy's energy was 0.3 eV from the measured one on average and up to 1.1 eV off, and five vacancies other than O's in compounds with a gap were 0.2 to 1.1 eV too low; no alloy or metallic compound was checked, and of magnetic compounds only two oxides, whose O vacancies were 0.3 and 0.9 eV too high."}, "notes": ["It is in an antiferromagnetic supercell of 88 atoms that repeats every 11.0 Å.", "In the compound the chemical potential of Ca is at most its element's, and wherever it is lower, the vacancy costs less by as much.", "Only the neutral defect was calculated, though in a crystal with a gap a charged one may cost less.", "An element's sites are numbered in the order in which the structure lists them.", "The remaining notes are on the crystal's structure and ground state.", "r²SCAN can choose the wrong magnetic order, or give one to a crystal that really has none."], "caution": "The crystal's structure or ground state is in some doubt; see the notes after the results.", "values": {"formation_energy_with_its_atom_put_in_its_element_eV": 4.47, "the_same_with_no_atom_moved_eV": 5.68, "element_as": "fcc Ca (space group Fm-3m)", "change_of_net_moment_muB": 0.0}, "structure": {"cell": {"a": 9.36, "c": 11.047}, "sites": [["Ca", "6a", 0, 0, 0.25], ["Ca", "18e", 0.359, 0, 0.25], ["Ru", "6b", 0, 0, 0], ["O", "36f", 0.0331, 0.1914, 0.397]], "relaxed_in": "r²SCAN", "starting_structure": "a calculated one from the Alexandria database"}, "ground_state": {"method": "r²SCAN", "program": "dft", "energy_above_hull_meV_per_atom": 15, "magnetic_order": "antiferromagnetic"}, "notes_on_the_results": {"notes": ["Of the sites that DFT relaxed, the cheapest is Ca1.", "Relaxing moves the nearest atoms: 6 O by 0.03 Å outwards; 2 Ru by 0.11 Å inwards.", "The crystal's gap in r²SCAN is 0.52 eV, and the vacancy leaves no level deep in it, and no free electrons or holes.", "A learned potential (PET-OMat) gave DFT its first guess, and found no other low minimum by pushing the atoms around this vacancy. Two further starting structures for DFT, on one of the sites, had a new bond between two of the vacancy's anions. Those gave no clearly lower form. Also relaxed: Ca1 from a starting structure with bonded anions, 4.30 eV higher (its largest move is O's 1.17 Å, its shortest new contact is O–O at 1.46 Å and its highest filled level lies about 0.3 eV above the valence band). A further site was relaxed only with that potential, which puts Ca2 higher, though it can misrank them.", "The remaining notes are on the crystal's structure and ground state.", "Without a U, the gap in r²SCAN of a compound with moments on an open d shell can be several times too narrow.", "The ground state leaves out spin–orbit coupling, which is strong on Ru, and can change or remove the moments, and with them the order and any gap."]}, "run_times": {"this_property": ["The learned potential PET-OMat, relaxations of a supercell with a vacancy (87 atoms, 2 defect positions): 48 s on 16 vCPUs (AMD EPYC).", "r²SCAN relaxation in a fixed cell, 4 runs (2×2×2 k-mesh, spin-polarised): from 47 s (87 atoms, 5 steps) to 6.2 min (87 atoms, 19 steps) on 16 vCPUs (AMD EPYC), summing to 11 min.", "r²SCAN single point, 4 runs (spin-polarised): from 11 s (22 atoms, 128 k-points) to 1.8 min (87 atoms, 32 k-points) on 16 vCPUs (AMD EPYC), summing to 3.9 min.", "r²SCAN single point (22 atoms, 32 k-points, spin-polarised): 13 s on 4 vCPUs (Intel Xeon 6975P-C).", "Together these used 4.1 vCPU-hours.", "Its runs, timed or not, include those on the perfect crystal, but not any shared ones behind its element's energy."]}}